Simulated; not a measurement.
{"formula": "BaV2O6", "space_group": "P-31m", "property": "spin–orbit splittings at the band edges", "method": {"name": "r²SCAN with spin–orbit coupling", "program": "dft", "known_error": "In our tests on 11 semiconductors with no atom heavier than tellurium, r²SCAN's split-off energies were typically 5% under the measured ones (in Carrier and Wei, arXiv:cond-mat/0403409), while its gaps are usually too narrow, and its spin splittings have had only one test against measurement (Sakano et al., arXiv:1205.3005)."}, "notes": ["The bands, and so the gap, were made self-consistent with spin–orbit coupling, with no atom moved.", "The crystal has an inversion, which with time reversal keeps every level twofold, so no band's spins are split.", "Coordinates of k are in the reciprocal axes of the conventional cell.", "The remaining notes are on the crystal's structure and ground state.", "The gap in r²SCAN is typically 20 to 30% too narrow, by our tests."], "values": {"r²SCAN_gap_without_the_coupling_eV": 1.84, "r²SCAN_gap_with_the_coupling_eV": 1.83, "valence_top_at": "Γ", "conduction_bottom_at": "near k = (0.67, −0.33, 0.17)", "valence_spin_splitting_meV": 0, "valence_spin_splitting_coefficient_α_eV_Å": 0, "conduction_spin_splitting_meV": 0, "conduction_spin_splitting_coefficient_α_eV_Å": 0}, "structure": {"cell": {"a": 5.025, "c": 5.607}, "sites": [["Ba", "1a", 0, 0, 0], ["V", "2d", "1/3", "2/3", 0.5], ["O", "6k", 0.4213, 0, 0.3037]], "relaxed_in": "r²SCAN", "starting_structure": "a calculated one from the Alexandria database"}, "ground_state": {"method": "r²SCAN", "program": "dft", "energy_above_hull_meV_per_atom": 94, "magnetic_order": "none"}, "notes_on_the_results": {"notes": ["Without the coupling, neither edge is a threefold level that lies clear of the other bands, so no split-off energy is given.", "The remaining notes are on the crystal's structure and ground state.", "The crystal lies 94 meV per atom above another structure of this formula, one from the Materials Project in space group C222."]}, "run_times": {"this_property": ["r²SCAN+SOC single point with band energies (9 atoms, 81 k-points, with a search for the band edges over many further k-points): 7 s on 16 vCPUs (AMD EPYC)."]}}